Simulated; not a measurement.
{"title": "A matched pair for the selective deposition of Mo: MoO₂Cl₂, with SiMe₂(NMe₂)₂ as the inhibitor, on TiN(100) and on HfO₂", "precursor": "MoO₂Cl₂ [dichlorodioxomolybdenum]", "inhibitor": "SiMe₂(NMe₂)₂ [bis(dimethylamino)dimethylsilane]", "co-reactant": "H₂ [hydrogen]", "series": ["Selective deposition: MoO₂Cl₂ [dichlorodioxomolybdenum], after SiMe₂(NMe₂)₂ [bis(dimethylamino)dimethylsilane], on two surfaces. The first is each member in turn, and the second is amorphous HfO₂ with 6.7 OH per nm²", "Selective deposition: MoO₂Cl₂ [dichlorodioxomolybdenum], after each inhibitor, on two surfaces. The first is bare TiN(100), and the second is amorphous HfO₂ with 6.7 OH per nm²"], "method": "Plane-wave PAW DFT, on periodic slabs. Learned potentials quenched any glass and proposed the poses and paths, and r²SCAN+rVV10 refined the lowest, so it gives the structures, bond lengths and charges. The other functionals' energies are single points on those structures, with hybrids only where the slab has a gap. A lower pose or path may exist, and only a few sorts of first reaction were searched. On a layer those were up to three sorts at what is left of the surface, and one attack on the inhibitor.", "known_errors": "Such calculations failed our test of whether they predict a measured selectivity. A kinetic rule, which we fixed beforehand, turned their energies into a call of growth on one surface, on the other, or with no selectivity. It was right for 22 of 50 published cases (44%), where always saying “no selectivity” is right for 25. Of the 25 selective cases it got 6 and had 3 backwards, and it called 9 of the other 25 selective. Where all the functionals agreed it was right for 19 of 38. On 24 further cases it got 11, as does that same guess. This tests the slabs, the energies and that rule together, and says nothing of any one energy's accuracy. The simpler comparisons of rates that are given here weren't tested themselves, and neither they nor the methods' agreement should be read as a forecast of whether or where a film grows. Each surface is one small, ideal patch, which is taken to stay as it is. A rate is that of the most reactive site that was found, however scarce, so a face with few such sites can seem as reactive as one with many. Steps, grain boundaries, dirt, later reactions, the precursor's decomposition in the gas and the growth of nuclei are left out, so a ratio of first steps' rates isn't a film's selectivity. This method's transition states missed our check against measurements: r²SCAN+rVV10 put 18 of 19, mostly of small molecules on silicon and metals, lower against the gas than experiments do, and was off by 0.38 eV on average (76% of their mean size, or 3.7 decades in a rate at 250 °C), and rev-vdW-DF2 by 0.30 eV (59%). A second check judged r²SCAN+rVV10's mean errors by pass marks that we fixed beforehand. Its measurements are mostly of small molecules, and its desorptions mostly of weakly bound ones, near 200 K. The 55 free-energy barriers to desorption from metals were 22% off, mostly too high, which passes, but is no better than guessing one value for all (rev-vdW-DF2 was 30% off, mostly too low, and misses). Without Au and Ag r²SCAN+rVV10's error is 32%, which would miss. The 31 on bare oxides and graphite were 18% off, which passes (rev-vdW-DF2 was 29% off, and misses). The 20 prefactors of desorption were 1.5 decades off, mostly too high, which only just passes, but is no better than guessing one value for all. The 16 free-energy barriers to a first reaction on metals were 26% off, mostly too low, which misses (rev-vdW-DF2 was 26% off, mostly too low, and misses). The 14 free-energy barriers to a layer's decomposition on metals were 51% off, mostly too high, which misses, and is no better than guessing one value for all (rev-vdW-DF2 was 50% off, and misses). The worst was four times too high, in a perfect layer that left its fragments no free site, and 3 more layers gave no value. The 10 chances that a precursor reacts at a collision were 4.2 decades off, too high in 8, which misses, and is no better than guessing one value for all (rev-vdW-DF2 was 4.0 decades off, too high in 8, and misses). About half of those references are our estimates from the dose that saturates a face, whereas the calculation is for its best site. The 12 chances that H₂ or CH₄ reacts at a collision with a metal were 1.6 decades off, too high in 12, which passes (rev-vdW-DF2 was 1.0 decades off, too high in 10, and passes). The 43 full layers' densities were 27% off, which misses. On metals the outcome was right for 42 of 43 molecules that react on heating, and 18 of 27 that leave whole, which misses. Another 5 of its slowest cases hadn't ended. No rate was checked for a precursor of Mo, Ru or Hf, on a native oxide, or for any precursor on a layer. ", "definitions": "Energies are electronic ones, in eV, with no zero-point term. A binding energy, a top and a reaction energy count from the surface and the molecule apart, and are negative where they lie lower. A reaction's top is its highest saddle, or what stands in for one, and its products may lie higher still. Its barrier is that top above the whole molecule's bound state, as it's given. No barrier was searched between that state and the gas or a path's start, so the desorption barrier is taken as the binding's size. A reaction's values are those of the site where its path was followed, and its product may lie lower at another. A table of the fastest reaction's rates takes each method's own fastest at each temperature. But on a layer each reaction's way in from the gas was followed too, and gives the top where it's the harder step. A layer's loss counts from the intact layer, with any co-reactant apart. It's that of one of the better-held molecules, so a weaker one may go sooner, and the last ones later. A method that has no value for it is given r²SCAN+rVV10's in the fates. Those and the uptakes are a freshly dosed layer's, before any co-reactant. A star marks what is bound to the surface, and ·H a molecule or ligand that has taken up a hydrogen.", "rates": {"about": "Rates are by transition-state theory, from each named method's energies on r²SCAN+rVV10's structures, with a value for each temperature. The spread is the range of the methods' logarithms. rev-vdW-DF2 and optB88-vdW are close kin, so their agreement shows little. Gases are ideal, with their translation, rigid rotation, symmetry number and spin. Calculated vibrations are r²SCAN+rVV10's harmonic ones, of the whole molecule and of the surface's light atoms that it engages. A small imaginary one counts as real, and any under 50 cm⁻¹ is raised to that. Vibrations from the clean face are r²SCAN+rVV10's harmonic ones for the same sort of state without the inhibitor, so they leave out any entropy that crowding takes. Estimated vibrations come from a rule of ours, which turns a gas's rigid motions into soft vibrations and is fitted to calculated ones, so their prefactors are only typical ones. On 919 calculated states, most of them outside that fit, it misses the free energy's thermal part by 12% on average (about 13-fold in a rate at 280 °C), and by far more with bulky ligands, so it's shifted to match a like calculated state where there is one. Every site is taken to cover 0.2 nm², to match the calculated one, to ignore its neighbours and to trap each molecule that strikes it while it's empty. Desorption follows from that by detailed balance. “At once” marks a constant over kT/h, about 10¹³ s⁻¹, where this theory fails and no spread is given. A reaction's rate is how fast an unreacted site is converted for good, if that were its only reaction. A product can fall back until its by-product leaves, or until a further step uses it up, which is assumed to take a second. Only the time that a site spends unreacted is counted, so a rate can exceed that step's. A layer's group that leaves as a molecule counts as lost only once it's in the gas. An H atom that splits off an arriving molecule on a metal is assumed not to return. The rate includes the wait for a molecule, so it can't exceed the collisions, and methods that all reach that limit may still differ on the barrier. Tunnelling, other conformers and a weakly bound molecule's free gliding are left out, so the spread isn't the whole error. These are single steps on an ideal face, and not rates of growth.", "celsius": [250, 400, 550], "pressures_Pa": {"precursor": 10, "inhibitor": 100, "co-reactant": 100}}, "surfaces": {"TiN(100)": {"is": "bare TiN(100)", "work_function_eV": {"r²SCAN+rVV10": 2.79}}, "HfO₂": {"is": "amorphous HfO₂ with 6.7 OH per nm²", "note": "This is one patch of 1.2 nm² of one glass, whose sites differ from each other and from other patches'.", "slab's_band_edges_from_the_vacuum_eV": {"r²SCAN+rVV10": {"highest_filled": -5.69, "lowest_empty": -1.4}, "HSE06-D3(BJ)": {"highest_filled": -6.39, "lowest_empty": -1.07}}}}, "precursor_on_the_clean_surfaces": {"TiN(100)": {"cell": "1.16 nm², 104 atoms before the gas, 3×3 k-points and 540 eV", "whole_molecule": {"held_by": "2 bonds between its O and the face's Ti, 1 bond between its Mo and the face's N and 2 bonds between its Cl and the face's Ti", "shortest_distances_Å": {"its O to the face's Ti": 1.91, "its Mo to the face's N": 2.03, "its Cl to the face's Ti": 2.45}, "its_most_stretched_bond": "Mo–Cl, by 13%", "bader_charge_of_the_bound_molecule_e": -1.6, "binding_energy_eV": {"r²SCAN+rVV10": -4.87, "rev-vdW-DF2": -4.16, "optB88-vdW": -4.36, "spread": "0.71 eV (15%)"}, "vibrations": "calculated", "desorption": {"log10_prefactor_per_second_at_400_C": 18.5, "log10_rate_constant_per_second": {"r²SCAN+rVV10": [-27.1, -16.9, -10.5], "rev-vdW-DF2": [-20.3, -11.6, -6.1], "optB88-vdW": [-22.2, -13.1, -7.4], "spread": [6.8, 5.3, 4.4]}}}, "fastest_reaction_by_r²SCAN+rVV10_at_400_C": {"equation": "MoO₂Cl₂ → MoO₂Cl* + Cl*", "doubts": ["Some of these results are doubtful; see the notes after them."], "sort": "scission of its Mo–Cl bond", "lengths_at_its_top_Å": {"Mo–Cl, parting": 4.0}, "bader_charge_of_the_gas's_atoms_at_its_end_e": -1.69, "reaction_energy_eV": {"r²SCAN+rVV10": -4.26, "rev-vdW-DF2": -3.53, "optB88-vdW": -3.77, "spread": "0.73 eV (17%)"}, "vibrations": "calculated", "log10_prefactor_per_second_at_400_C": 12.6, "notes_on_the_results": {"doubts": ["By r²SCAN+rVV10 at 400 °C its product mostly falls back, so its rate rests on the assumed further step, and would be higher if that is quicker."]}}}, "HfO₂": {"cell": "1.19 nm², 105 atoms before the gas, 1×1 k-points and 540 eV", "doubts": ["Some of these results are doubtful; see the notes after them."], "whole_molecule": {"held_by": "2 bonds between its Mo and the face's O, 1 bond between its O and the face's Hf, 1 hydrogen bond between its Cl and the face's H and 1 hydrogen bond between its O and the face's H", "shortest_distances_Å": {"its Mo to the face's O": 2.07, "its O to the face's Hf": 2.21, "its Cl to the face's H": 2.14}, "its_most_stretched_bond": "Mo–Cl, by 9%", "bader_charge_of_the_bound_molecule_e": -0.22, "binding_energy_eV": {"r²SCAN+rVV10": -1.92, "rev-vdW-DF2": -1.5, "optB88-vdW": -1.7, "HSE06-D3(BJ)": -1.88, "ωB97M-V": -1.86, "spread": "0.42 eV (22%)"}, "vibrations": "calculated", "desorption": {"log10_prefactor_per_second_at_400_C": 18.1, "log10_rate_constant_per_second": {"r²SCAN+rVV10": [0.8, 4.7, 7.1], "rev-vdW-DF2": [4.8, 7.8, 9.7], "optB88-vdW": [3.0, 6.4, 8.5], "HSE06-D3(BJ)": [1.3, 5.0, 7.4], "ωB97M-V": [1.4, 5.1, 7.5], "spread": [4.0, 3.1, 2.6]}}}, "fastest_reaction_by_r²SCAN+rVV10_at_400_C": {"equation": "O–H* + MoO₂Cl₂ → O–MoO₂Cl* + HCl", "doubts": ["Some of these results are doubtful; see the notes after them."], "sort": "exchange of its Cl with the face's O–H", "lengths_at_its_top_Å": {"O–H, parting": 1.37, "H–Cl, forming": 1.44, "Mo–O, forming": 1.89}, "reaction_energy_with_the_by_product_in_the_gas_eV": {"r²SCAN+rVV10": -1.02, "rev-vdW-DF2": -0.77, "optB88-vdW": -0.89, "HSE06-D3(BJ)": -1.1, "ωB97M-V": -1.01, "spread": "0.33 eV (32%)"}, "the_same_with_the_product_settled_to_a_lower_form_which_the_rates_do_not_use_eV": {"r²SCAN+rVV10": -1.22, "rev-vdW-DF2": -0.93, "optB88-vdW": -1.05, "HSE06-D3(BJ)": -1.31, "ωB97M-V": -1.21, "spread": "0.38 eV (31%)"}, "desorption_barrier_of_the_by_product_eV": {"r²SCAN+rVV10": 0.36, "rev-vdW-DF2": 0.33, "optB88-vdW": 0.36, "HSE06-D3(BJ)": 0.38, "ωB97M-V": 0.28, "spread": "0.10 eV (28%)"}, "vibrations": "calculated", "log10_prefactor_per_second_at_400_C": 12.4, "notes_on_the_results": {"doubts": ["An approximate top stands in for its transition state, so its rate is rough.", "Its top is a saddle that a separate search of ours found, and wasn't converged again here."]}}, "other_reactions": [{"equation": "MoO₂Cl₂ → MoO₂Cl* + Cl*", "doubts": ["Some of these results are doubtful; see the notes after them."], "r²SCAN+rVV10": {"reaction_energy_eV": -1.87}, "notes_on_the_results": {"doubts": ["At 400 °C its product mostly falls back.", "One of its bonds parts where no saddle was located, so its saddle is that of another stage.", "Its saddle is very loose, or another motion's."]}}, {"equation": "O–H* + MoO₂Cl₂ → O–MoOCl₂(OH)*", "doubts": ["Some of these results are doubtful; see the notes after them."], "r²SCAN+rVV10": {"reaction_energy_eV": -1.96}, "notes_on_the_results": {"doubts": ["At 400 °C its product mostly falls back.", "Its reaction energy is that of a lower form of the product, to which no way was calculated."]}}], "notes_on_the_results": {"doubts": ["D3's coefficients for Mo switch near these structures, by a step of about 0.09 eV for each such atom, so HSE06-D3(BJ)'s values are less sure."]}}}, "inhibitor_on_the_clean_surfaces": {"TiN(100)": {"cell": "1.16 nm², 104 atoms before the gas, 3×3 k-points and 510 eV", "whole_molecule": {"held_by": "2 bonds between its N and the face's Ti", "shortest_distances_Å": {"its N to the face's Ti": 2.5}, "its_most_stretched_bond": "Si–N, by 4%", "bader_charge_of_the_bound_molecule_e": -0.07, "binding_energy_eV": {"r²SCAN+rVV10": -1.43, "rev-vdW-DF2": -1.17, "optB88-vdW": -1.4, "spread": "0.26 eV (18%)"}, "vibrations": "calculated", "desorption": {"log10_prefactor_per_second_at_400_C": 20.2, "log10_rate_constant_per_second": {"r²SCAN+rVV10": [7.8, 10.6, 12.3], "rev-vdW-DF2": [10.3, 12.5, "at once"], "optB88-vdW": [8.2, 10.9, 12.6], "spread": [2.5, 1.9, null]}}}, "fastest_reaction_by_r²SCAN+rVV10_at_400_C": {"equation": "SiMe₂(NMe₂)₂ → SiMe₂(NMe₂)* + NMe₂*", "doubts": ["Some of these results are doubtful; see the notes after them."], "sort": "scission of its Si–NMe₂ bond", "lengths_at_its_top_Å": {"Si–N, parting": 2.28}, "bader_charge_of_the_gas's_atoms_at_its_end_e": 0.17, "reaction_energy_eV": {"r²SCAN+rVV10": -1.52, "rev-vdW-DF2": -1.19, "optB88-vdW": -1.42, "spread": "0.33 eV (22%)"}, "vibrations": "calculated", "log10_prefactor_per_second_at_400_C": 11.1, "notes_on_the_results": {"doubts": ["By r²SCAN+rVV10 at 400 °C its product mostly falls back, so its rate rests on the assumed further step, and would be higher if that is quicker.", "Its reaction energy is that of a lower form of the product, to which no way was calculated."]}}, "other_reactions": [{"equation": "SiMe₂(NMe₂)₂ → C₆H₁₇N₂Si* + H*, by C–H scission, with the H going to the face's N", "r²SCAN+rVV10": {"reaction_energy_eV": -0.26}, "notes_on_the_results": {"doubts": ["At 400 °C its product mostly falls back."]}}, {"equation": "SiMe₂(NMe₂)₂ → C₆H₁₇N₂Si* + H*, by C–H scission, on the face's metal atoms", "r²SCAN+rVV10": {"reaction_energy_eV": -1.25}}]}, "HfO₂": {"cell": "1.19 nm², 105 atoms before the gas, 1×1 k-points and 540 eV", "whole_molecule": {"held_by": "1 bond between its N and the face's Hf", "shortest_distances_Å": {"its N to the face's Hf": 2.64}, "its_most_stretched_bond": "Si–N, by 5%", "bader_charge_of_the_bound_molecule_e": 0.03, "binding_energy_eV": {"r²SCAN+rVV10": -1.23, "rev-vdW-DF2": -0.95, "optB88-vdW": -1.27, "HSE06-D3(BJ)": -1.35, "ωB97M-V": -1.39, "spread": "0.44 eV (36%)"}, "vibrations": "calculated", "desorption": {"log10_prefactor_per_second_at_400_C": 19.6, "log10_rate_constant_per_second": {"r²SCAN+rVV10": [9.3, 11.6, 13.1], "rev-vdW-DF2": [12.0, "at once", "at once"], "optB88-vdW": [9.0, 11.4, 12.9], "HSE06-D3(BJ)": [8.1, 10.7, 12.3], "ωB97M-V": [7.8, 10.5, 12.1], "spread": [4.2, null, null]}}}, "fastest_reaction_by_r²SCAN+rVV10_at_400_C": {"equation": "O–H* + SiMe₂(NMe₂)₂ → O–SiMe₂(NMe₂)* + HNMe₂", "sort": "exchange of its NMe₂ with the face's O–H", "lengths_at_its_top_Å": {"O–H, parting": 1.02, "H–N, forming": 1.61, "Si–O, forming": 2.42}, "reaction_energy_with_the_by_product_in_the_gas_eV": {"r²SCAN+rVV10": -1.39, "rev-vdW-DF2": -1.27, "optB88-vdW": -1.4, "HSE06-D3(BJ)": -1.47, "ωB97M-V": -1.35, "spread": "0.20 eV (14%)"}, "desorption_barrier_of_the_by_product_eV": {"r²SCAN+rVV10": 0.76, "rev-vdW-DF2": 0.74, "optB88-vdW": 0.87, "HSE06-D3(BJ)": 0.85, "ωB97M-V": 0.75, "spread": "0.13 eV (17%)"}, "vibrations": "calculated", "log10_prefactor_per_second_at_400_C": 10.9}, "other_reactions": [{"equation": "SiMe₂(NMe₂)₂ → SiMe₂(NMe₂)* + NMe₂*", "doubts": ["Some of these results are doubtful; see the notes after them."], "r²SCAN+rVV10": {"reaction_energy_eV": -0.83}, "notes_on_the_results": {"doubts": ["At 400 °C its product mostly falls back.", "Its reaction energy is that of a lower form of the product, to which no way was calculated."]}}]}}, "inhibitor_layers": {"TiN(100)": {"form": "a layer of SiC₄H₁₂N and C₂H₆N from SiMe₂(NMe₂)₂, held by Si–N and N–Ti bonds (SiMe₂(NMe₂)₂ → SiC₄H₁₂N* + C₂H₆N*)", "molecules_in_the_cell": 2, "molecules_per_nm2": 1.1, "height_Å": 4.0, "bonds_to_the_face_of_its_largest_fragment": {"Si–N": {"for_each_molecule": 1.0, "mean_Å": 1.73}, "N–Ti": {"for_each_molecule": 1.0, "mean_Å": 2.36}}, "share_of_the_face_hidden_from_above": 0.72, "widest_opening_from_above_Å": 2.9, "widest_opening_with_one_missing_Å": 9.0, "energy_of_adding_the_first_eV": {"r²SCAN+rVV10": -1.53, "rev-vdW-DF2": -1.19, "optB88-vdW": -1.41, "spread": "0.34 eV (22%)"}, "loss_by_heat": {"equation": "C₄H₁₂NSi* → CH₃* + C₃H₉NSi*", "doubts": ["Only the scission of one of each molecule's Si–C bonds was searched. Its other bonds may part far sooner.", "Some of these results are doubtful; see the notes after them."], "reaction_energy_eV": {"r²SCAN+rVV10": 1.44, "rev-vdW-DF2": 1.49, "optB88-vdW": 1.44, "spread": "0.05 eV (3%)"}, "vibrations": "calculated and estimated", "log10_rate_of_crossing_its_top_per_molecule_per_second": {"r²SCAN+rVV10": [-3.3, 0.3, 2.7], "rev-vdW-DF2": [-3.5, 0.2, 2.5], "optB88-vdW": [-3.6, 0.1, 2.4], "spread": [0.3, 0.2, 0.3]}, "notes_on_the_results": {"doubts": ["By r²SCAN+rVV10 at 400 °C its product mostly falls back, so its rate of crossing is an upper limit on its decomposing by this path.", "In C₄H₁₂NSi* → CH₃* + C₃H₉NSi* nothing was followed to the gas. Its products lie where the path ended, which may be far above their lowest places. So the molecule may decompose nearly as fast as it crosses that top."]}}, "loss_by_H₂": {"equation": "C₄H₁₂NSi* + H₂ → C₄H₁₃NSi + H*", "reaction_energy_with_the_by_product_in_the_gas_eV": {"r²SCAN+rVV10": 2.09, "rev-vdW-DF2": 1.86, "optB88-vdW": 2.05, "spread": "0.23 eV (11%)"}, "vibrations": "calculated", "log10_rate_per_molecule_per_second": {"r²SCAN+rVV10": [-19.1, -14.0, -10.7], "rev-vdW-DF2": [-18.4, -13.4, -10.2], "optB88-vdW": [-18.4, -13.4, -10.2], "spread": [0.7, 0.6, 0.5]}, "notes_on_the_results": {"doubts": ["Bonds other than its own changed too, and the energies include that."]}}}, "HfO₂": {"form": "a layer of SiC₄H₁₂N from SiMe₂(NMe₂)₂, held by Si–O bonds, in place of some of the face's H (SiMe₂(NMe₂)₂ + H* → SiC₄H₁₂N* + C₂H₇N)", "molecules_in_the_cell": 2, "molecules_per_nm2": 1.7, "height_Å": 3.8, "bonds_to_the_face": {"Si–O": {"for_each_molecule": 1.0, "mean_Å": 1.63}}, "hydrogen_bonds": {"the face's O–H to its N": {"for_each_molecule": 1.0, "mean_Å": 1.73}}, "share_of_the_face_hidden_from_above": 0.65, "widest_opening_from_above_Å": 3.9, "widest_opening_with_one_missing_Å": 8.4, "face's_protons_left_in_the_cell": {"O–H": 6}, "energy_of_adding_the_first_eV": {"r²SCAN+rVV10": -1.39, "rev-vdW-DF2": -1.26, "optB88-vdW": -1.4, "HSE06-D3(BJ)": -1.47, "ωB97M-V": -1.35, "spread": "0.21 eV (15%)"}, "loss_by_heat": {"equation": "C₄H₁₂NOSi* + H* → C₄H₁₃NOSi", "note": "In r²SCAN+rVV10 its top is crossed far faster than this, and the rate is set by the escape of what leaves.", "reaction_energy_with_the_by_product_adsorbed_eV": {"r²SCAN+rVV10": 0.96, "rev-vdW-DF2": 1.02, "optB88-vdW": 0.99, "HSE06-D3(BJ)": 0.99, "ωB97M-V": 0.86, "spread": "0.16 eV (17%)"}, "reaction_energy_with_the_by_product_in_the_gas_eV": {"r²SCAN+rVV10": 2.64, "rev-vdW-DF2": 2.44, "optB88-vdW": 2.71, "HSE06-D3(BJ)": 2.67, "ωB97M-V": 2.68, "spread": "0.27 eV (10%)"}, "vibrations": "calculated", "log10_rate_per_molecule_per_second": {"r²SCAN+rVV10": [-5.6, -0.2, 3.3], "rev-vdW-DF2": [-3.6, 1.4, 4.4], "optB88-vdW": [-6.2, -0.6, 2.9], "HSE06-D3(BJ)": [-5.9, -0.3, 3.1], "ωB97M-V": [-6.0, -0.4, 3.1], "spread": [2.6, 2.0, 1.5]}}, "loss_by_H₂": {"equation": "C₄H₁₂NOSi* + H₂ → C₄H₁₃NOSi + H*", "reaction_energy_with_the_by_product_in_the_gas_eV": {"r²SCAN+rVV10": 2.49, "rev-vdW-DF2": 2.38, "optB88-vdW": 2.64, "HSE06-D3(BJ)": 2.46, "ωB97M-V": 2.4, "spread": "0.26 eV (10%)"}, "vibrations": "calculated", "log10_rate_per_molecule_per_second": {"r²SCAN+rVV10": [-14.7, -9.4, -6.4], "rev-vdW-DF2": [-13.7, -8.7, -6.2], "optB88-vdW": [-16.2, -10.5, -7.0], "HSE06-D3(BJ)": [-14.4, -9.1, -6.0], "ωB97M-V": [-13.8, -8.9, -6.4], "spread": [2.5, 1.8, 1.0]}}}}, "precursor_on_a_full_layer": {"TiN(100)": {"note": "These take the layer as given, though r²SCAN+rVV10 doesn't show it to stay at 400 or 550 °C.", "cell": "1.78 nm², with 214 atoms in the slab and its layer, 2×2 k-points and a cutoff of 540 eV", "not_searched": ["No further reaction was searched, since in the learned potential the precursor reacts freely with the face itself."], "whole_molecule": {"held_by": "bonding of its O to the face's Ti, bonding of its Mo to the face's N and bonding of its Cl to the face's Ti", "shortest_distances_Å": {"its Mo to the face's N": 2.18, "its O to the face's Ti": 1.88}, "height_of_its_Mo_above_the_undisturbed_layer's_highest_heavy_atom_Å": -0.9, "bader_charge_of_the_bound_molecule_e": -1.57, "binding_energy_eV": {"r²SCAN+rVV10": -4.08, "rev-vdW-DF2": -3.39, "optB88-vdW": -3.66, "spread": "0.69 eV (17%)"}, "vibrations": "estimated", "desorption": {"log10_prefactor_per_second_at_400_C": 19.1, "log10_rate_constant_per_second": {"r²SCAN+rVV10": [-19.6, -10.9, -5.5], "rev-vdW-DF2": [-12.9, -5.8, -1.2], "optB88-vdW": [-15.5, -7.8, -2.9], "spread": [6.7, 5.1, 4.3]}}}}, "HfO₂": {"note": "These take the layer as given, though r²SCAN+rVV10 doesn't show it to stay at 550 °C.", "cell": "1.19 nm², with 139 atoms in the slab and its layer, 1×1 k-points and a cutoff of 540 eV", "doubts": ["Some of these results are doubtful; see the notes after them."], "not_searched": ["The clean face's reaction O–H* + MoO₂Cl₂ → O–MoOCl₂(OH)* wasn't searched here."], "whole_molecule": {"held_by": "bonding of its Mo to the face's O, bonding of its O to the face's Hf and bonding of its Cl to the face's Hf", "shortest_distances_Å": {"its Mo to the face's O": 2.05, "its O to the face's Hf": 2.22}, "height_of_its_Mo_above_the_undisturbed_layer's_highest_heavy_atom_Å": -3.1, "bader_charge_of_the_bound_molecule_e": -0.25, "binding_energy_eV": {"r²SCAN+rVV10": -1.68, "rev-vdW-DF2": -1.36, "optB88-vdW": -1.65, "HSE06-D3(BJ)": -1.73, "spread": "0.37 eV (22%)"}, "vibrations": "estimated", "desorption": {"log10_prefactor_per_second_at_400_C": 18.8, "log10_rate_constant_per_second": {"r²SCAN+rVV10": [2.7, 6.3, 8.6], "rev-vdW-DF2": [5.8, 8.7, 10.6], "optB88-vdW": [3.0, 6.6, 8.8], "HSE06-D3(BJ)": [2.2, 6.0, 8.3], "spread": [3.6, 2.7, 2.3]}}}, "other_reactions": [{"equation": "MoO₂Cl₂ → MoO₂Cl* + Cl*", "doubts": ["Some of these results are doubtful; see the notes after them."], "notes_on_the_results": {"doubts": ["Its top is a constrained structure, and no saddle.", "At 400 °C its product mostly falls back.", "No top was located before its product, and none is given. A constrained structure beyond that product stands in for one in its rates, which would be about the same without it.", "Other bonds changed too, or an inhibitor was pushed up, and the energies include that."]}}, {"equation": "O–[C₄H₁₂NSi]* + MoO₂Cl₂ → O–MoOCl₂(O[C₄H₁₂NSi])*, where the inhibitor's group is in square brackets", "doubts": ["Some of these results are doubtful; see the notes after them."], "notes_on_the_results": {"doubts": ["Its saddle wasn't followed down to the reactants and the products."]}}], "notes_on_the_results": {"doubts": ["Other bonds changed too, or an inhibitor was pushed up, and the energies include that.", "D3's coefficients for Mo switch near these structures, by a step of about 0.13 eV for each such atom, so HSE06-D3(BJ)'s values are less sure."]}}}, "precursor_on_a_layer_with_one_molecule_missing": {"TiN(100)": {"note": "These take the layer as given, though r²SCAN+rVV10 doesn't show it to stay at 400 or 550 °C.", "cell": "1.78 nm², with 187 atoms in the slab and its layer, 2×2 k-points and a cutoff of 540 eV", "not_searched": ["No further reaction was searched, since in the learned potential the precursor reacts freely with the face itself."], "whole_molecule": {"held_by": "bonding of its O to the face's Ti, bonding of its Mo to the face's N and bonding of its Cl to the face's Ti", "shortest_distances_Å": {"its Mo to the face's N": 2.04, "its O to the face's Ti": 1.91}, "height_of_its_Mo_above_the_undisturbed_layer's_highest_heavy_atom_Å": -1.0, "bader_charge_of_the_bound_molecule_e": -1.73, "binding_energy_eV": {"r²SCAN+rVV10": -5.17, "rev-vdW-DF2": -4.42, "optB88-vdW": -4.66, "spread": "0.75 eV (15%)"}, "vibrations": "estimated", "desorption": {"log10_prefactor_per_second_at_400_C": 19.1, "log10_rate_constant_per_second": {"r²SCAN+rVV10": [-30.0, -19.0, -12.1], "rev-vdW-DF2": [-22.8, -13.4, -7.5], "optB88-vdW": [-25.1, -15.3, -9.0], "spread": [7.2, 5.6, 4.6]}}}, "fastest_reaction_by_r²SCAN+rVV10_at_400_C": {"equation": "MoO₂Cl₂ → MoO₂Cl* + Cl*", "doubts": ["Some of these results are doubtful; see the notes after them."], "sort": "scission of its Mo–Cl bond", "lengths_at_its_top_Å": {"Mo–Cl, parting": 3.91}, "vibrations": "from the clean face and estimated", "log10_prefactor_per_second_at_400_C": 13.2, "notes_on_the_results": {"doubts": ["By r²SCAN+rVV10 at 400 °C its product mostly falls back, so its rate rests on the assumed further step, and would be higher if that is quicker."]}}}, "HfO₂": {"note": "These take the layer as given, though r²SCAN+rVV10 doesn't show it to stay at 550 °C.", "cell": "1.19 nm², with 122 atoms in the slab and its layer, 1×1 k-points and a cutoff of 540 eV", "doubts": ["Some of these results are doubtful; see the notes after them."], "not_searched": ["The clean face's reaction O–H* + MoO₂Cl₂ → O–MoOCl₂(OH)* wasn't searched here."], "whole_molecule": {"held_by": "bonding of its Mo to the face's O, bonding of its O to the face's Hf and bonding of its Cl to the face's Hf", "shortest_distances_Å": {"its Mo to the face's O": 2.06, "its O to the face's Hf": 2.21}, "height_of_its_Mo_above_the_undisturbed_layer's_highest_heavy_atom_Å": -3.0, "bader_charge_of_the_bound_molecule_e": -0.25, "binding_energy_eV": {"r²SCAN+rVV10": -1.54, "rev-vdW-DF2": -1.25, "optB88-vdW": -1.5, "HSE06-D3(BJ)": -1.58, "spread": "0.33 eV (21%)"}, "vibrations": "estimated", "desorption": {"log10_prefactor_per_second_at_400_C": 18.8, "log10_rate_constant_per_second": {"r²SCAN+rVV10": [4.1, 7.4, 9.5], "rev-vdW-DF2": [6.8, 9.5, 11.2], "optB88-vdW": [4.4, 7.7, 9.7], "HSE06-D3(BJ)": [3.7, 7.1, 9.2], "spread": [3.1, 2.4, 2.0]}}}, "other_reactions": [{"equation": "MoO₂Cl₂ → MoO₂Cl* + Cl*", "doubts": ["Some of these results are doubtful; see the notes after them."], "notes_on_the_results": {"doubts": ["Its top is a constrained structure, and no saddle.", "At 400 °C its product mostly falls back.", "No top was located before its product, and none is given. A constrained structure beyond that product stands in for one in its rates, which would be about the same without it."]}}, {"equation": "O–[C₄H₁₂NSi]* + MoO₂Cl₂ → O–MoO₂Cl* + [C₄H₁₂NSi]Cl, where the inhibitor's group is in square brackets", "r²SCAN+rVV10": {"reaction_energy_with_the_by_product_in_the_gas_eV": 0.17}}], "notes_on_the_results": {"doubts": ["Other bonds changed too, or an inhibitor was pushed up, and the energies include that.", "D3's coefficients for Mo switch near these structures, by a step of about 0.12 eV for each such atom, so HSE06-D3(BJ)'s values are less sure."]}}}, "comparison": {"about": "These are calculated steps on ideal slabs, and no forecast of whether or where a film grows, even where the methods agree. A rule that we built on such steps called 22 of 50 published cases of selective deposition rightly (44%), where always saying “no selectivity” gets 25. What follows comes from the same states as the rates above. The precursor's uptake is how often an empty site gains it for at least a second. Where the bound molecule stays that long, every collision is assumed to count, less any that a calculated saddle before that state turns back. Otherwise it's the collisions times the chance of its likeliest reaction that leaves its central atom there. It has a range where a product can fall back or carry that atom off, or where the whole molecule, if it ignored its neighbours, would fill most sites but leaves within a second, as the further step that uses that state up takes a second or no time. Where r²SCAN+rVV10 has a by-product leave within that second, its calculated exit is the further step, and gives no range. By our own criterion the inhibitor stays where a lone molecule takes the layer's form within 100 s at 100 Pa, and then can't return to the gas within a second. A form that loses an H to a metal, or an acidic one to a bare metallic nitride's N or a metal's adsorbed O (whose hop to the metal is assumed), stays instead unless it's over 0.2 eV uphill in free energy, with that H adsorbed or gone as H₂ at 0.1 Pa, and always where we lack the H's energy. The layer is then taken to be complete, unless heat removes one of its molecules, or takes one over the top of a scission on a metal (other than a β hydrogen's), within a second, which may only thin it, and the precursor then has no rate. Nor has it where a form that wouldn't last crosses such a top, or loses one of two fragments other than H, sooner than it returns to the gas. Otherwise, where no form stays the surface is taken to be clean, though a few molecules may still break there, and where only another form does, whose layer wasn't calculated, the precursor has no rate. A layer is full by our own cut-off on what a further molecule gains, and a missing molecule's site is as it was before the inhibitor came. Further bonds, cross-links and reactions of a molecule's leftover ligands are left out, and only a few sorts of loss were searched. A form that has given off a by-product is assumed not to return, though on a hydroxylated oxide it might, by taking a neighbouring OH's proton.", "the_inhibitor's_fate": {"TiN(100)": {"note": "These leave out a possible way of decomposing, which wasn't searched.", "r²SCAN+rVV10": ["stays", "doesn't stay", "doesn't stay"], "rev-vdW-DF2": ["doesn't stay", "doesn't stay", "doesn't stay"], "optB88-vdW": ["stays", "doesn't stay", "doesn't stay"]}, "HfO₂": {"r²SCAN+rVV10": ["stays", "stays", "thins or decomposes"], "rev-vdW-DF2": ["stays", "thins or decomposes", "thins or decomposes"], "optB88-vdW": ["stays", "stays", "thins or decomposes"], "HSE06-D3(BJ)": ["stays", "stays", "thins or decomposes"], "ωB97M-V": ["stays", "stays", "thins or decomposes"]}}, "log10_of_the_precursor's_uptake_on_TiN(100)_over_that_on_HfO₂": {"without the inhibitor": {"r²SCAN+rVV10": [0.0, 0.0, 0.0], "rev-vdW-DF2": [0.0, 0.0, 0.1], "optB88-vdW": [0.0, 0.0, 0.0], "spread": [0.0, 0.0, 0.1]}}, "at_400_C": {"the inhibitor": "By r²SCAN+rVV10, on TiN(100) the inhibitor doesn't stay, and on HfO₂ it stays. On HfO₂ heat removes a better-held molecule of the layer in about 10^0 s (C₄H₁₂NOSi* + H* → C₄H₁₃NOSi, +2.6 eV). What that leaves can differ from the calculated gap. On HfO₂ one more molecule would still lower the free energy, by about 0.7 eV, so a real layer may be denser, and may block better. On HfO₂ each of its molecules keeps a reactive group on its Si, whose further reactions are left out. By rev-vdW-DF2, on HfO₂ it thins or decomposes.", "without the inhibitor": "By r²SCAN+rVV10, on TiN(100) the precursor binds by 4.9 eV and stays, and is assumed to be taken up at every collision, which is an upper limit, as any barrier on its way in is left out. On HfO₂ the precursor is taken up by reacting (O–H* + MoO₂Cl₂ → O–MoO₂Cl* + HCl), at very roughly 10^4 s⁻¹. On HfO₂ the top is approximate, so the rate is rough. Its calculated uptake is within tenfold on the two by all 3 methods. It's over 1 s⁻¹ on both by all 3 methods."}}}